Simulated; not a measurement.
{"formula": "Ra2CdMoO6", "space_group": "Fm-3m", "property": "refractive index and optical absorption", "method": {"name": "r²SCAN by independent particles, moved to HSE06's gap, without excitons, local fields, phonons or spin–orbit coupling", "program": "dft", "known_error": "In our tests on 54 crystals with direct gaps over 1.2 eV, it missed the refractive index measured below the gap by 3% on average, while Abbe numbers were about a quarter too high, and absorption near the edge was often only half the measured."}, "notes": ["The onsets share the error of HSE06's gap. In our tests on 25 oxides of early transition metals to which it gave 2 to 4 eV, HSE06 missed the measured gap, mostly an edge of absorption, by 0.4 eV on average, and was usually too wide.", "The remaining notes are on the crystal's structure and ground state.", "Nearly all the compounds of Ra from which the hull is built are copies of like elements' compounds, so a missing competing phase is likelier than usual.", "The gap in r²SCAN is typically 20 to 30% too narrow, by our tests."], "values": {"refractive_index_at_long_wavelengths": 2.21, "electronic_permittivity": 4.86, "refractive_index_at_589_nm": 2.29, "abbe_number": 19, "onset_of_direct_absorption_at_1_per_μm_eV": 3.96, "onset_above_band_gap_eV": 0.27, "onset_of_direct_absorption_at_10_per_μm_eV": 4.07, "direct_absorption_at_589_nm_per_μm": 0, "efficiency_of_an_ideal_solar_cell_0.5_μm_thick_by_direct_absorption_percent": 0.1}, "structure": {"cell": {"a": 8.444}, "sites": [["Ra", "8c", 0.25, 0.25, 0.25], ["Cd", "4a", 0, 0, 0], ["Mo", "4b", 0.5, 0.5, 0.5], ["O", "24e", 0.272, 0, 0]], "relaxed_in": "r²SCAN", "starting_structure": "a guess, made by putting other elements into another crystal's structure, with its cell estimated from like compounds, by learned potentials and a fit to DFT's volumes"}, "ground_state": {"method": "r²SCAN", "program": "dft", "energy_above_hull_meV_per_atom": 0, "magnetic_order": "none"}, "notes_on_the_results": {"notes": ["Every transition is moved up by 0.99 eV, which makes the least direct gap 3.84 eV, as in HSE06. The band gap in HSE06 is 3.69 eV, and without phonons nothing is absorbed between the two.", "The transition across r²SCAN's least direct gap, at X, is forbidden or nearly so: its Kane energy 2|p|²/m is under 0.01 eV. The first transition at that point whose mean Kane energy is 1 eV or more lies 0.81 eV higher.", "Up to 11 eV, the mean ε₂, smoothed by 0.1 eV, has peaks of 3.1 at 4.3 eV, 11 at 5.3 eV, 3.7 at 6.9 eV and 4.1 at 8.3 eV."]}, "run_times": {"this_property": ["HSE06 single point with band energies (10 atoms, 4×4×4 k-mesh, bands at 2 k-points): 18 s on 16 vCPUs (Intel Xeon).", "r²SCAN single point with independent-particle optics, 2 runs (10 atoms, 5×5×5 k-mesh): 6 s (1 k-point for the optics, 32 empty bands) and 37 s (48 empty bands, k·p interpolation between the k-points) on 4 vCPUs (AMD EPYC).", "Together these used 7.7 vCPU-minutes."]}}